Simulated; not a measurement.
{"formula": "AgSnAsTe3", "space_group": "P2_1/m", "property": "band gap under pressure", "method": {"name": "r²SCAN+rVV10, from cells of slightly less and more volume with the shape and atoms relaxed, at 0 K", "program": "dft", "known_error": "In our tests of r²SCAN on nine mostly stiff crystals without moments, the gap's dE/d ln V was on average 1.0 eV from the measured one and its dE/dP 7 meV per GPa, though a soft crystal's error per GPa can be many times that."}, "notes": ["The slopes leave out spin–orbit coupling, which can change them.", "The remaining notes are on the crystal's structure and ground state.", "r²SCAN+rVV10 puts Cu's and Ag's filled d levels too high, so such a compound's gap is typically 0.6 to 1.1 eV too narrow, and can close."], "caution": "Some of these results are doubtful; see the notes after them.", "values": {"gap_slope_with_pressure_meV_per_GPa": -7.8, "gap_slope_with_log_volume_eV": 0.22, "least_direct_gap_slope_with_log_volume_eV": null, "hydrostatic_bulk_modulus_GPa": 28.1}, "structure": {"cell": {"a": 8.567, "b": 4.177, "c": 9.691, "beta": 102.17}, "sites": [["Ag", "2e", 0.07, 0.25, 0.0906], ["Sn", "2e", 0.2111, 0.25, 0.7796], ["As", "2e", 0.6828, 0.25, 0.6139], ["Te", "2e", 0.1002, 0.25, 0.3812], ["Te", "2e", 0.5656, 0.25, 0.338], ["Te", "2e", 0.7236, 0.25, 0.9823]], "relaxed_in": "r²SCAN+rVV10", "starting_structure": "a calculated one from the Alexandria database"}, "ground_state": {"method": "r²SCAN+rVV10", "program": "dft", "energy_above_hull_meV_per_atom": 70, "band_gap_eV": 0.43, "band_gap_with_spin_orbit_eV": 0.37, "magnetic_order": "none"}, "notes_on_the_results": {"notes": ["With 2% less and more volume (steps of 0.02 in ln V), and the shape and atoms relaxed, the pressure changes by +0.61 and −0.51 GPa, which is a bulk modulus of 28.1 GPa. Each 1% of volume changes a by 0.68%, b by 0.01% and c by 0.23%, and the angles too.", "The r²SCAN+rVV10 gap changes by −2 meV when squeezed and by +7 meV when stretched, so dE/d ln V is 0.22 eV and dE/dP is −7.8 meV per GPa. The two sides differ, so that slope is rough.", "The least direct gap changes by +8 meV when squeezed and by +4 meV when stretched. Those make no single slope. The squeezed side alone gives a dE/d ln V of −0.40 eV and the stretched side 0.18, and neither counts as a result.", "Its elastic constants didn't settle whether the structure is mechanically stable, and these results are for it with its symmetry kept.", "A slope of under 1 eV in the volume is within the method's error, so even its sign is unsure."]}, "run_times": {"this_property": ["r²SCAN+rVV10 relaxation in a fixed cell, 7 runs (12 atoms, 120 k-points): from 26 s (4 steps) to 54 s (7 steps) on 16 vCPUs, summing to 4.3 min.", "r²SCAN+rVV10 single point with band energies, 3 runs (12 atoms, 72 k-points, bands at 50 k-points): 8 to 14 s each on 16 vCPUs, summing to 35 s.", "Together these used 79 vCPU-minutes."]}}